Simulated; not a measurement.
{"formula": "MgSe", "space_group": "Pm-3n", "property": "refractive index and optical absorption", "method": {"name": "r²SCAN+rVV10 by independent particles, moved to HSE06's gap, without excitons, local fields, phonons or spin–orbit coupling", "program": "dft", "known_error": "In our tests on 54 crystals with direct gaps over 1.2 eV, it missed the refractive index measured below the gap by 3% on average, while Abbe numbers were about a quarter too high, and absorption near the edge was often only half the measured."}, "notes": ["The onsets share the error of HSE06's gap. In our tests on 150 semiconductors to which it gave 1 to 4 eV, HSE06 missed the measured gap by 0.3 eV on average, and was up to about 1 eV too narrow in ionic ones.", "The remaining notes are on the crystal's structure and ground state.", "The gap in r²SCAN+rVV10 is typically 20 to 30% too narrow, by our tests."], "values": {"refractive_index_at_long_wavelengths": 1.91, "electronic_permittivity": 3.65, "refractive_index_at_589_nm": 1.98, "abbe_number": 19, "onset_of_direct_absorption_at_1_per_μm_eV": 3.42, "onset_above_band_gap_eV": 0.05, "onset_of_direct_absorption_at_10_per_μm_eV": 4.96, "direct_absorption_at_589_nm_per_μm": 0, "efficiency_of_an_ideal_solar_cell_0.5_μm_thick_by_direct_absorption_percent": 1.5}, "measured": ["Measured on MgSe (rock-salt, Fm-3m): electronic permittivity 5.95.", "Measured on MgSe (phase not stated): refractive index 2.44 (at 589 nm).", "Measured on MgSe (rock salt, Fm-3m): refractive index 2.44 (at 589 nm)."], "structure": {"cell": {"a": 7.28}, "sites": [["Mg", "6c", 0.25, 0, 0.5], ["Se", "6d", 0.25, 0.5, 0]], "relaxed_in": "r²SCAN+rVV10", "starting_structure": "a calculated one from the Alexandria database"}, "ground_state": {"method": "r²SCAN+rVV10", "program": "dft", "energy_above_hull_meV_per_atom": 147, "magnetic_order": "none"}, "notes_on_the_results": {"notes": ["Every transition is moved up by 0.50 eV, which makes the least direct gap 3.37 eV, as in HSE06. That is also its band gap.", "The transition across r²SCAN+rVV10's least direct gap, at Γ, is allowed: its Kane energy 2|p|²/m is 3.41 eV, as a mean over polarisations. That is summed over the 3 transitions within about 0.03 eV of the lowest.", "Up to 10 eV, the mean ε₂, smoothed by 0.1 eV, has peaks of 8.0 at 6.7 eV and 7.6 at 7.4 eV.", "The remaining notes are on the crystal's structure and ground state.", "The crystal lies 147 meV per atom above another structure of this formula, a measured one (COD 9008673) in space group Fm-3m."]}, "run_times": {"this_property": ["HSE06 single point (12 atoms, 32 k-points): 12 s on 16 vCPUs (AMD EPYC).", "r²SCAN+rVV10 single point with independent-particle optics (12 atoms, 54 k-points, 145 bands, k·p interpolation between the k-points): 31 s on 4 vCPUs (AMD EPYC).", "r²SCAN+rVV10 single point with independent-particle optics (12 atoms, 54 k-points, 1 k-point for the optics, 28 empty bands): 14 s on 4 vCPUs (AMD EPYC).", "Together these used 6.2 vCPU-minutes."]}}